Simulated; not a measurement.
{"formula": "FeO", "space_group": "P2_1/m", "property": "the elastic constants, and the bulk, shear and Young's moduli", "method": {"name": "small strains, starting from the crystal as relaxed in LAK", "program": "VASP 6.6.1", "run_in": "LAK", "as_run": ["VASP strained the relaxed crystal, in LAK."], "in_general": "The cell is strained slightly along each independent direction, its atoms are relaxed, and the elastic constants are read from the stresses, in the ground state's own method and magnetic order. The moduli are Hill's means for a dense polycrystal at 0 K. They say how a perfect crystal gives at first, and nothing of when it yields or breaks. Our DFT code, VASP or ABINIT gives the forces and stresses, and our own scripts fit the constants to them. Outside our DFT code they also relax the atoms, and they correct VASP's stress for its cutoff.", "caveats": ["The ground state's runs didn't search the filling of the open d or f shell, so a state of lower energy, perhaps with a gap, may have been missed.", "Real wüstite lacks some of its Fe. This is ideal FeO, starting from the slightly rhombohedral cell that was measured at 10 K."]}, "notes": ["VASP strained the relaxed crystal, in LAK."], "values": {"bulk_modulus_in_GPa": null, "shear_modulus_in_GPa": null, "Young's_modulus_in_GPa": null}, "structure": {"cell": {"a": 3.058, "b": 2.946, "c": 4.424, "beta": 97.12}, "sites": [["Fe", "2e", 0.1971, 0.25, 0.2128], ["O", "2e", 0.2897, 0.25, 0.7258]], "relaxed_in": "LAK", "starting_structure": "a measured one from the Crystallography Open Database"}, "notes_on_the_results": {"notes": ["Stiffness: no result. A strained cell's calculation didn't finish."]}, "run_times": {"this_calculation": ["The learned potential PET-OMat, finite-difference Hessian to precondition DFT's relaxation, 7 runs (8 atoms): 9 s each on 4 vCPUs (AMD EPYC), summing to 63 s.", "VASP, LAK relaxation in a fixed cell for the elastic constants, 6 runs (8 atoms, 4,048 k-points, spin-polarised): from 63 min (3 steps) to 5.3 h (6 steps) on 32 vCPUs, summing to 17 h.", "VASP, LAK relaxation in a fixed cell for the elastic constants, unfinished (8 atoms, 4,048 k-points, spin-polarised): 10 h on 32 vCPUs (AMD EPYC).", "Together these used 871 vCPU-hours."]}}